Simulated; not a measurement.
{"fragment": "CH4", "formula": "CH4", "covered_by": "CH3*, 8 in the cell, or 7.9 a nm²", "face": "RhAl(110)", "about": "Part of a network of reactions for the thermal atomic layer deposition of RhAl on itself. The slab was cut from the crystal at rev-vdW-DF2's lattice (a = 2.990 Å), and is 6.4 Å thick, with its lowest 50% of atoms held and Al and Rh outermost. In rev-vdW-DF2 it had the lowest surface energy of 8 endings of 5 low-index faces that aren't polar, each in its smallest cell, at chemical potentials midway between those of the film's equilibria with its two neighbouring solids. In rev-vdW-DF2's tests of this slab with Cl, CO and an adatom, a finer k-mesh than the energies' moved an energy of adsorption by up to 0.04 eV (2.3%), a wider cell (where the site was the same) by 0.009 eV (0.5%), and more held layers by 0.06 eV (3.7%), where the percentages are of those energies' mean size.", "method": "Plane-wave PAW DFT in our DFT code. rev-vdW-DF2 made the structures and vibrations, from starts that learned potentials proposed, and r²SCAN+rVV10, optB88-vdW and RPBE are single points on those structures. optB88-vdW is close kin to rev-vdW-DF2, so their agreement shows little. RPBE has no dispersion, so it binds large fragments too weakly, to the slab and to each other. A star marks what is adsorbed. Energies are electronic, with no zero-point energy unless they say so. PET-MAD ran with D3 dispersion. The slab is Al32Rh32, with its lowest 32 atoms held, in a cell of 1.01 nm² by 25 Å, with a dipole correction. Its k-mesh is 2×2 shifted for structures and 3×3 for energies, which are extrapolated from a Gaussian smearing of 0.2 eV. Each energy had a search for lower electronic states. rev-vdW-DF2's also tested for a magnet, and the other methods have spin only where it found one. In a bond or a structure the slab's atoms are marked (s) and the layer's (l), and z is from the slab's highest atom under the layer alone. Atoms count as bonded within 1.22 times the sum of their covalent radii plus 0.1 Å, and hollows of different stacking aren't told apart. Wavenumbers are with the slab held still, so by the reduced mass the stretch of a bond to one of its atoms is too low, by up to about half where that atom is much the lighter. The layer is held still too, so the stretch of a heavy atom's bond to one of its light atoms can be several times too low. The layer's copies are spectators, and whatever the equation names is added to them. Every structure has that same count, which stay whole on the slab but are arranged anew, and its energy is taken against the layer alone, as its own search arranged it, which needn't be the lowest way. What is added can squeeze the spectators into the rest of a small cell, which can cost more than on a wide face at this coverage. Only a metal atom that is added, bare or in a complex, may bond to spectators, and not if one of its ligands is their like. Any other bond to one counts as another species, and so as another step. Whether such a layer would form, or last at a process's temperature, isn't tested here.", "the_layer_alone_in_rev-vdW-DF2": {"copies_by_their_bonds": {"C to 1 Rh": 8}}, "known_errors": ["Against 9 binding energies of H, O and small molecules on Ru, Rh and Ir, derived from measurements, the mean absolute error was 0.33 eV (29% of the mean size) in rev-vdW-DF2, 0.49 (43%) in r²SCAN+rVV10, 0.33 (29%) in optB88-vdW and 0.29 (25%) in RPBE. In rev-vdW-DF2, all of them were too strong. RPBE's error is mostly that of NH₃ and two alkanes, which it binds too weakly or not at all. In rev-vdW-DF2, 7 differences between them of over 0.2 eV (0.61 on average) were 25% off, and 100% had the right sign. So rev-vdW-DF2 missed our pass mark (0.2 eV and 25%, with differences under 50% off and 85% right in sign). Trends between faces are barely tested. No measured case had a halogen, a precursor or a large ligand, or was on Mo or a compound.", "That check is of clean faces. Among spectators only two values were checked, water's binding among O on Ru and CO's barrier to burning among O on Rh (with 0.44 of a layer, against the measured 0.5), and the mean absolute error was 0.18 eV (20% of the mean size) in rev-vdW-DF2, 0.33 (37%) in r²SCAN+rVV10, 0.18 (21%) in optB88-vdW and 0.27 (30%) in RPBE. These are too few for a pass.", "A lower arrangement may exist. A fragment that is no step's reactant has seldom had such a start.", "Of 161 random states and tops on covered faces, a search twice as long from another seed found one lower by over 0.1 eV for 29 (18%), by 1.12 eV at most, and only a higher one for 25. It found one for 1 of the 2 that had none.", "In 14 random cases with no spin in the narrower cells, VASP's r²SCAN+rVV10 gave the saddles' heights over their two ends within 0.008 eV of this program's on average (1.0% of their mean size), and 0.04 eV at worst."], "search": "The learned potential PET-MAD relaxed 72 starts, and then 32 changes to the lowest. Another learned potential relaxed the lowest again. DFT relaxed 5 of the proposed structures.", "reaction": "CH4(g) → CH4*", "its_energy_eV": {"covered": {"rev-vdW-DF2": -0.12, "r²SCAN+rVV10": -0.13, "optB88-vdW": -0.16, "RPBE": 0.05, "range": "0.21 eV, 183% of their mean size (0.04 eV without RPBE)", "signs": "differ, but only by RPBE's"}, "clean": {"rev-vdW-DF2": -0.12, "r²SCAN+rVV10": -0.15, "optB88-vdW": -0.16, "RPBE": 0.07}}, "rise_from_the_clean_face_eV": {"rev-vdW-DF2": 0.0, "r²SCAN+rVV10": 0.01, "optB88-vdW": 0.0, "RPBE": -0.02, "range": "0.03 eV, of values near zero (0.01 eV without RPBE)", "signs": "too near zero to tell"}, "in_rev-vdW-DF2": {"bonded": "it lies clear of the slab", "bonded_on_the_clean_face": "no bond to the slab", "bonds_to_the_slab_Å": "none, and the nearest contact is 5.07 Å", "own_bonds_Å": {"C1–H2": 1.1, "C1–H3": 1.1, "C1–H4": 1.1, "C1–H5": 1.1}, "bader_charge_e": -0.0, "bader_charges_e": {"C1": -0.0, "H2": 0.0, "H3": -0.0, "H4": -0.0, "H5": 0.0}, "work_function_eV": {"the_layer_alone": 4.65, "with_it": 4.62}, "wavenumbers_cm-1": "13 27 38 69 85 98 1289 1291 1291 1507 1509 2945 3049 3054 3060", "to_the_nearest_spectators_Å": ["H3–H(l) 2.69", "H3–H(l) 2.71", "H4–H(l) 2.72"], "structure_Å": "C1 0.00 0.00 5.32; H2 0.84 -0.63 5.00; H3 -0.94 -0.42 4.93; H4 0.14 1.02 4.93; H5 -0.04 0.04 6.41; H(l) -1.15 0.84 2.57; H(l) -1.69 -1.32 2.49; H(l) 0.71 2.08 2.49"}, "run_times": ["a search for a fragment's layers with the learned potential PET-MAD (120 atoms): 3,419 s on 16 vCPUs (AMD EPYC).", "anneals by molecular dynamics, and relaxations with a learned potential, and not DFT (96 atoms): 130 s on one shared H100.", "relaxations with a learned potential, and not DFT, 2 runs (96 to 101 atoms): 1 to 2 s each on one shared H100.", "rev-vdW-DF2 relaxation of a slab in our DFT code, 9 runs (96 to 101 atoms): 85 to 368 s each on 16 vCPUs (AMD EPYC, Intel Xeon).", "rev-vdW-DF2 single point on a slab in our DFT code, with a search for lower electronic states, 4 runs (96 to 101 atoms): 20 to 415 s each on 16 vCPUs (AMD EPYC, Intel Xeon).", "a search for a fragment's poses with the learned potential PET-MAD (69 atoms): 65 s on 16 vCPUs (AMD EPYC).", "a search for a fragment's poses among spectators with the learned potential PET-MAD (101 atoms): 305 s on 16 vCPUs (AMD EPYC).", "r²SCAN+rVV10 single point on a slab in our DFT code, with a search for lower electronic states, 2 runs (96 to 101 atoms): 112 to 149 s each on 16 vCPUs (AMD EPYC, Intel Xeon).", "optB88-vdW single point on a slab in our DFT code, with a search for lower electronic states, 2 runs (96 to 101 atoms): 78 to 91 s each on 16 vCPUs (Intel Xeon).", "RPBE single point on a slab in our DFT code, with a search for lower electronic states, 2 runs (96 to 101 atoms): 21 to 44 s each on 16 vCPUs (AMD EPYC, Intel Xeon).", "rev-vdW-DF2 force constants of an adsorbate by finite differences in our DFT code (101 atoms): 501 s on 16 vCPUs (Intel Xeon)."]}